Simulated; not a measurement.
{"material": "amorphous Zr₃₂Cu₃₁Ta₁₉P₁₈", "family": "amorphous metals", "design": {"base": "Zr", "second": "P", "second_percent": 18, "third": "Cu", "third_percent": 31, "fourth": "Ta", "fourth_percent": 19}, "nominal_atomic_percent": {"Cu": 31.0, "P": 18.0, "Ta": 19.0, "Zr": 32.0}, "method": "One cell of this glass, which learned potentials quenched from the melt and DFT then relaxed. One cell's values scatter about the glass's. So fast a quench leaves more disorder than a real glass has, and the composition may really crystallise or unmix. VASP then calculated the cells in r²SCAN at one k-point, without spin. A cell counts as relaxed if no force is over 0.15 eV/Å. For the moduli, our DFT code relaxed the atoms of this cell further, to a tolerance of 0.01 eV/Å, in r²SCAN at one k-point, at VASP's volume and with spin treated as in VASP. No atom moved by more than 0.10 Å. Our DFT code then relaxed the atoms again under each of six strains, at ±1%. A cell gives no moduli if an atom then moves by over 0.15 Å. One k-point is coarse for a metal, so a finer mesh could move the moduli either way. The moduli are Voigt's averages, an upper bound. Neighbours are counted within the mean of their solid-angle shells (but within 0.4 Å of the sum of their covalent radii for a pair of B or P with B, Si, P or Ge), and their means are over the atoms. The mean bond length averages each kind of bond's median. The formation energy is from the elements' crystals and molecules, whose runs had their own cutoff and k-meshes, with no correction.", "check_against_measurements": {"summary": "Against measurements on amorphous metals, this method's mean error, and its root-mean-square error in a change, were: density 3% high and 9% (31 cases); Young's modulus 9% low and 17% (58 cases, and 2 with no value). Over amorphous materials of all sorts, they were 1% high and 2% for 50 bond lengths, and 1% high and 13% for 53 coordination numbers. No formation energy or thermal conductivity was compared. Magnetisations were compared almost only for alloys rich in Fe, Co and Ni. The spins start parallel, so a dilute alloy can keep a moment here and really be no ferromagnet, as Co₄₅Y₅₅ did, with 0.12 T. Moduli for which DFT relaxed the atoms under strain, as here, weren't compared with measurements. In those that were, a learned potential proposed how the atoms shift, which relaxes them less fully, and so gives stiffer values. So this record's method is probably further below measured moduli, on average, than that comparison shows.", "properties": {"density": {"bar": "missed, with an error in a change of 9%, against a bar of 5.5% and 80% for predicting no change", "least_change_taken_as_resolved": "10%"}, "Young's modulus": {"bar": "unchecked", "least_change_taken_as_resolved": "22%"}}}, "atoms_in_the_cell": {"Cu": 31, "P": 18, "Ta": 19, "Zr": 32}, "density_g_per_cm3": 8.801, "youngs_modulus_gpa": 100.184, "mean_coordination": 11.76, "mean_bond_length_angstrom": 2.866, "formation_energy_ev_per_atom": -0.399, "bulk_modulus_gpa": 140.069, "shear_modulus_gpa": 36.278, "failures": [], "structure_from_the_learned_potential": {"cubic_cell_side_angstrom": 11.896, "positions_angstrom": {"Cu": [[5.931, 8.331, 6.876], [6.67, 3.818, 8.632], [7.74, 5.811, 3.492], [7.725, 8.192, 3.074], [3.254, 5.693, 4.14], [10.129, 1.805, 1.752], [3.747, 10.38, 2.93], [2.033, 7.642, 5.119], [8.856, 5.537, 6.799], [9.886, 6.346, 4.253], [4.455, 4.486, 7.681], [11.789, 3.947, 7.624], [6.421, 5.941, 6.965], [10.365, 5.853, 9.137], [7.411, 1.602, 10.116], [10.34, 11.131, 11.301], [0.971, 5.728, 8.884], [3.213, 8.001, 2.974], [7.983, 7.393, 5.501], [10.459, 9.989, 9.273], [5.119, 2.386, 11.218], [11.749, 7.858, 9.549], [1.7, 11.631, 1.859], [5.477, 8.733, 1.681], [3.46, 9.162, 7.946], [4.871, 7.138, 8.625], [3.846, 6.989, 6.507], [8.479, 0.231, 0.474], [2.161, 5.236, 6.729], [9.538, 2.114, 11.286], [1.635, 7.713, 7.627]], "P": [[8.6, 10.222, 3.227], [0.801, 3.829, 5.444], [1.469, 7.73, 1.317], [4.89, 5.012, 5.556], [9.724, 1.786, 6.656], [4.698, 7.468, 11.793], [0.024, 3.445, 1.039], [0.999, 1.219, 9.171], [9.468, 5.852, 11.457], [2.893, 3.622, 2.969], [8.103, 3.542, 3.546], [11.252, 8.893, 7.459], [6.149, 1.668, 3.758], [11.686, 11.509, 4.589], [5.58, 4.209, 0.647], [3.827, 10.368, 9.862], [2.162, 5.089, 10.674], [11.862, 7.473, 4.213]], "Ta": [[5.305, 0.34, 5.649], [7.188, 10.101, 5.438], [8.152, 10.915, 9.939], [5.659, 10.639, 8.018], [2.457, 11.857, 4.61], [0.12, 9.342, 0.009], [4.031, 9.694, 5.434], [2.527, 3.146, 8.962], [9.371, 8.275, 10.854], [3.07, 0.797, 10.59], [3.027, 0.057, 7.5], [9.175, 3.449, 8.416], [10.361, 0.957, 9.077], [1.193, 10.074, 6.228], [7.708, 4.006, 11.089], [10.258, 11.177, 6.908], [1.037, 9.559, 3.278], [0.137, 6.034, 0.003], [7.999, 9.644, 0.748]], "Zr": [[11.588, 3.573, 10.256], [11.411, 6.415, 6.592], [4.778, 5.182, 10.312], [6.217, 8.752, 10.317], [0.635, 2.034, 3.282], [6.265, 11.098, 2.804], [1.136, 10.478, 9.295], [3.294, 2.779, 5.548], [3.947, 1.218, 2.258], [10.415, 7.728, 1.9], [3.408, 5.895, 1.323], [7.188, 2.189, 1.401], [6.958, 3.264, 5.909], [10.173, 3.765, 5.066], [9.692, 4.479, 1.739], [3.172, 9.799, 0.472], [8.5, 8.759, 7.787], [0.409, 0.916, 11.824], [2.556, 3.193, 0.403], [2.506, 7.692, 10.352], [5.496, 7.374, 4.245], [7.67, 0.564, 7.49], [7.105, 6.582, 0.789], [7.729, 6.16, 9.335], [5.066, 1.826, 8.444], [0.462, 1.384, 6.576], [5.727, 11.611, 11.481], [10.698, 11.125, 2.087], [0.705, 5.29, 3.053], [10.171, 9.22, 4.944], [5.487, 4.176, 3.21], [8.865, 0.786, 4.333]]}}, "structure_relaxed_by_dft": {"cubic_cell_side_angstrom": 11.879, "positions_angstrom": {"Cu": [[5.912, 8.284, 6.754], [6.621, 3.889, 8.608], [7.782, 5.823, 3.403], [7.731, 8.212, 3.065], [3.247, 5.69, 4.181], [10.081, 1.794, 1.845], [3.803, 10.4, 2.941], [1.992, 7.595, 5.108], [8.932, 5.531, 6.856], [9.898, 6.317, 4.272], [4.441, 4.49, 7.657], [11.64, 3.965, 7.602], [6.472, 5.915, 6.941], [10.361, 5.788, 9.155], [7.43, 1.618, 10.12], [10.314, 11.059, 11.262], [0.967, 5.706, 8.852], [3.233, 8.022, 3.003], [8.005, 7.346, 5.444], [10.428, 9.969, 9.202], [5.112, 2.404, 11.254], [11.735, 7.833, 9.511], [1.779, 11.643, 1.866], [5.46, 8.776, 1.667], [3.421, 9.175, 7.984], [4.99, 7.228, 8.611], [3.817, 6.965, 6.533], [8.525, 0.276, 0.445], [2.146, 5.197, 6.735], [9.533, 2.2, 11.315], [1.631, 7.716, 7.611]], "P": [[8.621, 10.221, 3.224], [0.758, 3.793, 5.452], [1.432, 7.717, 1.289], [4.95, 4.968, 5.539], [9.682, 1.813, 6.697], [4.635, 7.461, 11.821], [0.04, 3.43, 1.024], [0.972, 1.206, 9.176], [9.477, 5.887, 11.472], [2.899, 3.626, 2.989], [8.04, 3.51, 3.532], [11.184, 8.842, 7.402], [6.218, 1.652, 3.774], [11.633, 11.5, 4.627], [5.573, 4.271, 0.64], [3.821, 10.446, 9.817], [2.16, 5.052, 10.632], [11.864, 7.468, 4.071]], "Ta": [[5.258, 0.308, 5.6], [7.176, 10.073, 5.408], [8.098, 10.857, 9.873], [5.688, 10.574, 7.983], [2.436, 11.868, 4.613], [0.163, 9.334, 11.856], [3.934, 9.63, 5.44], [2.519, 3.122, 8.84], [9.401, 8.303, 10.876], [3.003, 0.842, 10.612], [3.017, 0.084, 7.458], [9.103, 3.42, 8.494], [10.315, 0.929, 9.109], [1.173, 10.068, 6.246], [7.67, 4.049, 11.066], [10.237, 11.162, 6.889], [1.079, 9.581, 3.294], [0.16, 5.974, 11.866], [7.984, 9.664, 0.747]], "Zr": [[11.669, 3.493, 10.249], [11.467, 6.394, 6.491], [4.757, 5.239, 10.29], [6.15, 8.801, 10.425], [0.631, 2.037, 3.291], [6.335, 11.126, 2.743], [1.099, 10.453, 9.285], [3.27, 2.752, 5.619], [3.99, 1.236, 2.33], [10.327, 7.611, 1.842], [3.363, 5.901, 1.385], [7.103, 2.149, 1.356], [6.951, 3.196, 5.925], [10.122, 3.734, 5.007], [9.638, 4.428, 1.698], [3.141, 9.828, 0.429], [8.472, 8.658, 7.753], [0.377, 0.891, 11.873], [2.6, 3.2, 0.408], [2.497, 7.658, 10.298], [5.522, 7.292, 4.188], [7.655, 0.535, 7.452], [7.116, 6.612, 0.79], [7.717, 6.244, 9.342], [5.094, 1.796, 8.496], [0.436, 1.394, 6.57], [5.713, 11.638, 11.445], [10.695, 11.129, 2.089], [0.64, 5.191, 3.07], [10.166, 9.182, 4.917], [5.502, 4.181, 3.198], [8.93, 0.755, 4.375]]}}, "run_times": ["tight r²SCAN relaxation in our DFT code, 6 runs (100 atoms): 29 to 113 s each on 16 vCPUs (AMD EPYC, Intel Xeon).", "r²SCAN relaxations in our DFT code at a strain of each sign, 21 runs (100 atoms): 63 to 295 s each on 16 vCPUs (AMD EPYC, Intel Xeon)."]}